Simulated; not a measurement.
{"formula": "MnRuRhAl", "space_group": "F-43m", "property": "altermagnetism and spin splitting", "method": {"name": "r²SCAN", "program": "dft", "known_error": "Its classing of a given order agreed with a second analysis for all 137 antiferromagnets in our tests, so it is as sure as the calculated order and structure."}, "notes": ["In the calculated order, spins are opposed in half of the Mn–Mn pairs at 4.23 Å and in all at 5.98 Å. The real crystal's pattern can be another.", "The remaining notes are on the crystal's structure and ground state.", "r²SCAN can give a metal moments that are too large, or that the real one lacks, and can choose the wrong order."], "caution": "The crystal's structure or ground state is in some doubt; see the notes after the results.", "values": {"is_altermagnet": false, "largest_spin_moment_within_a_sphere_μB": 3.53}, "structure": {"cell": {"a": 5.982}, "sites": [["Mn", "4a", 0, 0, 0], ["Ru", "4c", 0.25, 0.25, 0.25], ["Rh", "4d", 0.75, 0.75, 0.75], ["Al", "4b", 0.5, 0.5, 0.5]], "relaxed_in": "r²SCAN", "starting_structure": "a calculated one from the Alexandria database"}, "ground_state": {"method": "r²SCAN", "program": "dft", "energy_above_hull_meV_per_atom": 8, "magnetic_order": "antiferromagnetic"}, "notes_on_the_results": {"notes": ["It isn't an altermagnet, since a translation takes one spin's atoms to the other's, which makes the two spins' bands the same at every k-point. None of the orders that were searched is one.", "The remaining notes are on the crystal's structure and ground state.", "In its magnetic order, a distortion shifts atoms by up to 0.01 Å, which is averaged out in the structure that is given."]}}